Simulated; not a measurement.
{"title": "Br₂ breaking the Ge–Ge back bond of (*Ge)₂GeBr₂, on Ge(100)-(2×1), with one H on each dimer atom (after 1 HBr)", "sort": "cleavage of a back bond", "process": "chemical etching, by neutral molecules or atoms in a vacuum, with no ions, light or solvent", "equation": "(*Ge)₂GeBr₂ + Br₂(g) → (*Ge)GeBr₃ + *GeBr", "notation": "A star marks an atom that is bound to the rest of the solid, a dot a dangling bond, and (g) one molecule or atom in the gas.", "surface": "Ge(100)-(2×1), with one H on each dimer atom. On the reacting Ge atom, Br took the place of H. The surface had already been through (*Ge)₂(*GeH)GeBr + HBr(g) → (*Ge)₂GeBr₂ + *GeH₂. Each earlier step gave the lowest such product that a search found, whatever its barrier.", "molecules": ["Br₂, bromine"], "series": [{"series": "A molecule breaks one of a surface atom's bonds (the proton's relay: none; the surface: Ge(100)-(2×1), with one H on each dimer atom; the site: 1; the bond: to *Ge (a back bond); the atom's end groups: Br₂; the atom's bonds to the solid: 2; the earlier steps: 1 × HBr)", "what_changes": "the etchant", "here": "Br₂"}, {"series": "A molecule breaks one of a surface atom's bonds (the etchant: Br₂; the proton's relay: none; the atom's end groups: Br₂; the atom's bonds to the solid: 2; the earlier steps: 1 × HBr; the kind of bond: one to the solid)", "what_changes": "the surface and its site, and where an atom has unlike bonds the one that breaks", "here": "Ge(100)-(2×1), with one H on each dimer atom; site 1; (*Ge)₂GeBr₂; bond to *Ge (a back bond)"}, {"series": "A molecule breaks one of a surface atom's bonds (the etchant: Br₂; the proton's relay: none; the surface: Ge(100)-(2×1), with one H on each dimer atom; the site: 1; the atom's end groups at first: Br; the kind of bond: one to the solid; the earlier steps' gas: HBr)", "what_changes": "the number of earlier steps on that atom, and where an atom has unlike bonds the one that breaks", "here": "1, (*Ge)₂GeBr₂, bond to *Ge (a back bond)"}, {"series": "A molecule breaks one of a surface atom's bonds (the etchant: X₂; the proton's relay: none; the surface: Ge(100)-(2×1), with one H on each dimer atom; the site: 1; the bond: to *Ge (a back bond); the atom's end groups: X₂; the atom's bonds to the solid: 2; the earlier steps: 1 × HX)", "what_changes": "the halogen X", "here": "Br"}], "method": {"slab": "The slab was cut from the bulk crystal, with 7 atomic layers and an H-capped back. The lowest 2 layers and their H are held. For this record DFT relaxed all but the 32 held atoms of the slab's 82 (Ge₅₆H₂₄Br₂), in a periodic cell of 11.31 by 11.31 Å at 90° (1.28 nm²) that is 25 Å high. The cell's sides and the held atoms' places were set beforehand, with our DFT code, another plane-wave PAW code.", "dft": "Plane-wave PAW DFT in VASP 6.6.1, with a cutoff of 500 eV, a 2×2 mesh of k-points shifted from Γ by 0.5 and 0.5 of a step, Gaussian smearing of 0.01 eV and a dipole correction. Each gas is one molecule in a box, at the same cutoff. The PAW datasets are VASP's Br_GW, Ge_GW, Ge_d and H_GW, whose projectors are applied in real space on slabs. Of an element's two, the one with the d shell as valence is for its atoms in the bonds that the search named, those that leave, those bound to N, O or F before the step, and a gas's. Structures were converged on r²SCAN+rVV10's own forces, to 0.03 eV/Å unless a doubt says otherwise, by our optimiser, in which a learned potential only chooses the next point. Each energy is then a single point from a fresh start, with its total moment held at a whole number. Where a closed shell on a slab had orbitals that polarise easily, or a narrow gap, a start with opposed moments was tried too, and a triplet if that won, if the gap was narrow or, in r²SCAN+rVV10, if one atom had filled and empty levels close together. A molecule with a small gap was tried at other total moments. Other methods began from r²SCAN+rVV10's moments, and on a slab kept an open shell's total. The lowest state is given, and that search can miss a lower one. The values in HSE06-D3(BJ), rev-vdW-DF2 and RPBE are such single points on r²SCAN+rVV10's structures, and not those methods' own minima or saddles. RPBE has no dispersion term, so can put a state that dispersion binds, as it does a large adsorbed molecule, far too high. Short launches in RPBE start each run, seed its spins, and print the charges of r²SCAN+rVV10's orbitals, which they then hold still. Their energies and forces, of which VASP can warn, aren't used. HSE06's exact exchange is on VASP's coarser grid (PRECFOCK = Fast), which by an estimate puts about 1% of such cases off by 0.02 to 0.05 eV, or over 10% of a small value.", "search": "Paths were searched with the potential PET-MAD (PET-MAD-S 1.6, learned from r²SCAN without spin), with D3(BJ) added. From 2 choices of reacting atoms it relaxed 80 poses with the bonds half made, tried to climb from 2 of them to saddles, and drove the bonds from 26 other starts, and found 0 paths. A path, or another reaction altogether, may exist. Beside those counts, a second search from 22 new starts, with another learned potential, offered DFT no further path. Paths that begin after some other reaction were refused. Products with no other broken bond were also sought from every side of the bond. A further try sought open lines along which to lead the etchant to the bond, but none looked promising in PET-MAD, so DFT followed none.", "zero_point_terms": "They are harmonic, from the vibrations of 14 atoms at and around the reacting bonds, with all the others held. DFT's are from central differences of 0.03 Å, which soften the turning of an X–H, so that a free H₂'s or HF's reads up to about 200i cm⁻¹. "}, "known_errors": ["Where 17 saddles from the same search were set against experiments, mostly for small molecules on silicon and metals, r²SCAN+rVV10's energy from the gas was off by 0.38 eV on average (70% of their mean size), and too low in 16. Against seven measured activation energies of eliminations from silanes, halodisilanes and germanes in the gas, r²SCAN+rVV10 with zero-point terms was off by 0.18 eV on average (8%), and missed our mark on the changes between like reactions (0.28 eV off, or about 100% of their mean size). On those molecules ωB97M-V (7%) and CCSD(T) (5%) met our marks. The highest step of one atom's removal didn't predict the measured activation energies of eight whole etches of Si and SiO₂, and missed our mark. Three of those, all by halogens or their atoms, had a stage for which no path to a stable product was found, and the other five were off by 0.8 eV on average (about 80%). These checks, and any counts of repeated searches, are from calculations in our DFT code, another code. The quickest 26 of 28 steps that were searched afresh in both codes had the same sort of outcome, though in one a search found only a part of the path. Their r²SCAN+rVV10 barriers and other energies differed by a mean 0.018 eV (under 2%), and by at most 0.05 eV but for two reaction energies (0.13 and 0.28 eV), whose searches probably found different products. The other 2 weren't compared.", "In a random 44 steps with a whole barrier, a harder search from another seed moved that by a mean 0.04 eV (3%), and lowered no highest saddle by over 0.05 eV, but in two it found only a barrier 0.3 or 0.5 eV (5 or 48%) higher. Of eight with a partial or stray path, it lowered one by 1.05 eV (75% of those barriers' mean). Of 11 with no barrier, it gave a saddle in one. ", "Energies are electronic ones, extrapolated to no smearing, with no zero-point, thermal or entropy terms and no spin–orbit coupling. They hold for this slab and coverage, and the slab's size wasn't varied for this case.", "A surface that earlier steps prepared may not be in its lowest form. "], "doubts": ["In this step both of the molecule's halves form new bonds. A step in which one atom is taken and the rest escapes as a radical wasn't searched, and may be easier."], "reacting_bonds": {"mechanism_searched": "The reacting Ge atom gains Br, and the Ge atom from which it parts gains Br.", "where_the_product's_search_began": "directly", "bonds_to_form": ["Ge49–Br83", "Ge42–Br84"], "bonds_to_break": ["Br83–Br84", "Ge49–Ge42"]}, "outcome": "No path for this step was found, so the barrier is unknown. The search ended thus: “The search with the potential found no path.” The product is the lowest that a separate search with the potential found, relaxed by DFT. That was the first search's, and a lower one was then found.", "values": [{"quantity": "barrier", "definition": "No path was found.", "eV": null}, {"quantity": "reaction energy", "definition": "The energy of the surface after the step less that of the reactants apart. It's negative where the step releases energy.", "eV": {"r²SCAN+rVV10": -1.18, "HSE06-D3(BJ)": -1.14, "rev-vdW-DF2": -1.19, "RPBE": -0.38}, "agreement": "The slab's 3 methods with dispersion agree on the sign, and span 0.05 eV, or 4% of r²SCAN+rVV10's value. RPBE, without dispersion, has the same sign as r²SCAN+rVV10.", "zero_point_term_to_add_eV": {"r²SCAN+rVV10": 0.02}}, {"quantity": "reaction energy to the lowest product found", "definition": "The same equation's energy, to the lowest product of a separate search over sites and conformers, which a learned potential proposed and DFT relaxed. No path to that product was calculated. This case's series take this value. Its route or site: directly. In it Ge41 is bonded to Ge56, Br84, Ge36 and Ge33; Ge49 is bonded to Br83, Br80, Br81, Ge42 and Br84; Br83 is bonded to Ge49; Br84 is bonded to Ge41 and Ge49.", "eV": {"r²SCAN+rVV10": -1.42, "HSE06-D3(BJ)": -1.44, "rev-vdW-DF2": -1.34, "RPBE": -0.43}, "agreement": "The slab's 3 methods with dispersion agree on the sign, and span 0.10 eV, or 7% of r²SCAN+rVV10's value. RPBE, without dispersion, has the same sign as r²SCAN+rVV10."}], "states": {"about": "All of these are r²SCAN+rVV10's, unless a key names another method. An atom's number is its place in the cell, and a bonded neighbour is any atom within about 1.3 times the sum of the covalent radii, which at a saddle can be a mere contact. Energies count from the surface before the step, with any arriving gas far away. Stiff vibrations are the harmonic ones above 1300 cm⁻¹, of the atoms around the reacting bonds alone. A slab's gap and edges are those of the whole thin slab at its k-points, surface states and underside included, so they aren't the material's own. Those points omit Γ, so they can overstate even the slab's gap, and serve only to compare states. Where a molecule has no bound empty level, its LUMO is a state of its box. The dipole is the whole cell's, and is positive where its positive end is on top. Bader's charges are left out where their basins were doubtful, and on a slab with covalent bonds between like atoms, where their signs can mislead. Hirshfeld's are on another scale, and are usually several times smaller. ", "in_order": [{"state": "the surface before the step", "is": "a minimum", "lengths_Å": {"Ge49–Ge42": 2.44}, "stiff_vibrations_per_cm": [2088, 2092], "bonded_neighbours_Å": {"Ge42": "Ge49 2.44, Ge50 2.44, Ge37 2.45, Ge34 2.47", "Ge49": "Br80 2.33, Br81 2.34, Ge42 2.44, Ge41 2.44"}, "hirshfeld_charges_e": {"Ge42": -0.01, "Ge49": 0.15}, "gap_eV": {"r²SCAN+rVV10": 1.48, "HSE06-D3(BJ)": 1.85}, "band_edges_from_the_vacuum_eV": {"r²SCAN+rVV10": {"highest_filled": -5.22, "lowest_empty": -3.74}, "HSE06-D3(BJ)": {"highest_filled": -5.41, "lowest_empty": -3.57}}, "dipole_e_Å": -0.24}, {"state": "the arriving gas", "is": "a molecule of Br₂", "lengths_Å": {"Br83–Br84": 2.29}, "bonded_neighbours_Å": {"Br83": "Br84 2.29", "Br84": "Br83 2.29"}, "hirshfeld_charges_e": {"Br83": 0.0, "Br84": 0.0}, "homo_lumo_gap_eV": {"r²SCAN+rVV10": 2.64, "HSE06-D3(BJ)": 3.7}}, {"state": "the surface after the step", "is": "a minimum", "energy_eV": -1.18, "lengths_Å": {"Ge49–Br83": 2.38, "Ge42–Br84": 2.42, "Br83–Br84": 3.34, "Ge49–Ge42": 4.35}, "stiff_vibrations_per_cm": [2115, 2118], "bonded_neighbours_Å": {"Ge42": "Br84 2.42, Ge50 2.44, Ge34 2.44, Ge37 2.49", "Ge49": "Br80 2.36, Br81 2.38, Br83 2.38, Br84 2.93, Ge41 2.64", "Br83": "Ge49 2.38", "Br84": "Ge42 2.42, Ge49 2.93"}, "hirshfeld_charges_e": {"Ge42": 0.08, "Ge49": 0.22, "Br83": -0.09, "Br84": -0.04}, "gap_eV": {"r²SCAN+rVV10": 1.11, "HSE06-D3(BJ)": 1.49}, "band_edges_from_the_vacuum_eV": {"r²SCAN+rVV10": {"highest_filled": -5.7, "lowest_empty": -4.59}, "HSE06-D3(BJ)": {"highest_filled": -5.89, "lowest_empty": -4.4}}, "dipole_e_Å": -0.58, "other_bonds_since_the_reactants": "Ge49–Br84 formed"}]}, "structures": {"about": "Positions in Å of the reacting groups and the atoms that hold them, with the vacuum along +z. The minima and saddles are r²SCAN+rVV10's. The slab is periodic in its plane, so two bonded atoms may be printed a cell apart.", "the surface before the step": "Ge34 5.64 8.53 12.71; Ge37 8.46 5.59 12.53; Ge41 4.25 4.15 14.00; Ge42 7.17 7.08 13.99; Ge49 5.70 5.62 15.29; Ge50 9.02 7.98 15.30; Br80 4.36 6.95 16.67; Br81 6.89 4.49 16.96", "the surface after the step": "Ge34 5.67 8.64 12.50; Ge37 8.37 5.57 12.60; Ge41 4.29 3.99 14.26; Ge42 7.17 7.33 13.90; Ge49 5.32 4.50 16.63; Ge50 9.05 8.01 15.30; Br80 3.47 5.44 17.74; Br81 5.58 2.52 17.94; Br83 7.32 5.51 17.44; Br84 5.26 7.15 15.38"}, "run_times": ["r²SCAN+rVV10 relaxation in VASP, with the learned potential PET-MAD choosing the steps (80 atoms): 807 s on 16 vCPUs (AMD EPYC).", "r²SCAN+rVV10 single point in VASP, after a rough start in RPBE, 15 runs (80 to 84 atoms): 242 to 2,301 s each on 32 vCPUs (AMD EPYC, Intel Xeon).", "search for the lowest product with the learned potential PET-MAD and D3(BJ), 2 runs (82 to 84 atoms): 124 to 248 s each on 16 vCPUs (AMD EPYC, Intel Xeon).", "r²SCAN+rVV10 relaxation in VASP, with the learned potential PET-MAD choosing the steps, 11 runs (80 to 84 atoms): 306 to 1,053 s each on 32 vCPUs (AMD EPYC, Intel Xeon).", "r²SCAN+rVV10 relaxation of a molecule in VASP, with the learned potential PET-MAD choosing the steps, 2 runs (2 atoms): 61 to 223 s each on 8 vCPUs (AMD EPYC).", "r²SCAN+rVV10 single point of a molecule in VASP, after a rough start in RPBE, 2 runs (2 atoms): 95 to 199 s each on 8 vCPUs (AMD EPYC).", "relaxations with the learned potential PET-MAD and D3(BJ) (82 atoms): 119 s on 8 vCPUs (AMD EPYC).", "search for the step's paths with the learned potential PET-MAD and D3(BJ), 2 runs (84 atoms): 1,324 to 4,942 s each on 16 vCPUs (AMD EPYC).", "starts for a second search with the learned potential PET-MAD and D3(BJ), 2 runs (84 atoms): 165 to 301 s each on 8 vCPUs (AMD EPYC).", "searches for saddles and their ends with a learned potential, and not DFT, 2 runs (84 atoms): 71 to 154 s each on one shared H100.", "rev-vdW-DF2 single point of a molecule in VASP, after a rough start in RPBE (2 atoms): 129 s on 8 vCPUs (Intel Xeon).", "RPBE single point of a molecule in VASP, after a rough start in RPBE (2 atoms): 41 s on 8 vCPUs (AMD EPYC).", "HSE06-D3(BJ) single point of a molecule in VASP, after a rough start in RPBE (2 atoms): 54 s on 8 vCPUs (Intel Xeon).", "rev-vdW-DF2 single point in VASP, after a rough start in RPBE, 7 runs (82 to 84 atoms): 260 to 751 s each on 16 vCPUs (AMD EPYC, Intel Xeon).", "RPBE single point in VASP, after a rough start in RPBE, 7 runs (82 to 84 atoms): 179 to 544 s each on 16 vCPUs (AMD EPYC, Intel Xeon).", "HSE06-D3(BJ) single point in VASP, after a rough start in RPBE, 7 runs (82 to 84 atoms): 576 to 4,234 s each on 32 vCPUs (AMD EPYC, Intel Xeon).", "r²SCAN+rVV10 force constants by finite differences in VASP, 6 runs (82 to 84 atoms): 5,197 to 10,275 s each on 32 vCPUs (AMD EPYC, Intel Xeon).", "r²SCAN+rVV10 force constants by finite differences in VASP (2 atoms): 281 s on 8 vCPUs (AMD EPYC).", "single points on a second search's paths with the learned potential PET-MAD and D3(BJ) (84 atoms): 56 s on 4 vCPUs (AMD EPYC).", "r²SCAN+rVV10 search for saddles and their ends in VASP, with the learned potential PET-MAD choosing the steps (84 atoms): 17,366 s on 32 vCPUs (AMD EPYC).", "search for open lines to the bond with the learned potential PET-MAD and D3(BJ) (84 atoms): 467 s on 16 vCPUs (AMD EPYC).", "search for an intact product with the learned potential PET-MAD and D3(BJ) (84 atoms): 518 s on 16 vCPUs (AMD EPYC)."]}